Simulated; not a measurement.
{"formula": "Mg2Si", "space_group": "Fm-3m", "property": "the band gap in LAK, TASK, mTASK or HLE17, semilocal stand-ins for a hybrid", "method": {"name": "a meta-GGA made for gaps, starting from the crystal as relaxed in r²SCAN", "program": "VASP 6.6.1", "settings": {"functional": "HLE17"}, "run_in": "HLE17", "in_general": "Each meta-GGA is self-consistent on the ground state's structure and magnetic order, without spin–orbit coupling. In our tests against measured gaps, mean errors for s–p semiconductors and wide-gap insulators were: TASK +0.1 and −0.5 eV, mTASK +0.4 and +0.5, LAK −0.2 and −2.4, HLE17 −0.3 and −1.7, and r²SCAN −0.6 and −2.5. All were low for oxides with empty d shells, and TASK averaged −0.7 in oxides and fluorides. VASP gives the levels, and our own scripts find the band edges. Any check in GPAW calls Libxc through a wrapper of our own for LAK and HLE17, and makes some of its PAW files afresh.", "caveats": ["HLE17's authors scaled its exchange and correlation empirically, partly to match semiconductors' measured band gaps, and this crystal may have been among those used."]}, "values": {"band_gap_in_HLE17_in_eV": 0.88, "excess_of_the_least_direct_gap_over_the_band_gap_in_HLE17_in_eV": 1.48}, "structure": {"cell": {"a": 6.338}, "sites": [["Mg", "8c", 0.25, 0.25, 0.25], ["Si", "4a", 0, 0, 0]], "relaxed_in": "r²SCAN", "starting_structure": "a measured one from the Crystallography Open Database"}, "notes_on_the_results": {"notes": ["Band gap in HLE17, by VASP, on the structure that r²SCAN gave: 0.88 eV, indirect, from Γ to X. The least direct gap is 2.35 eV, at Γ.", "Band gap in r²SCAN itself, by our DFT code in the ground state: 0.44 eV, indirect, from Γ to X."]}, "run_times": {"this_calculation": ["VASP, HLE17 ground state and band-edge search (3 atoms, 7×7×7 k-mesh): 58 s on 16 vCPUs (AMD EPYC)."]}}